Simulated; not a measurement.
{"formula": "CsSn2VF8", "space_group": "P-1", "property": "Bader charges", "method": {"name": "r²SCAN+U (U = 1 eV on V), with Bader's analysis of the density", "program": "our DFT code", "known_error": "In our tests on over 100 crystals, our DFT code's and VASP's mean charges of an element differed by 0.01 e in the median, and by about 0.3 e at most, in perchlorates, where our DFT code's match a calculation with all the electrons."}, "notes": ["A Bader charge is not an oxidation state: in a salt it's usually smaller, and in an alloy it also counts how the atoms share the space.", "Our own script averages the atoms' charges, and gives any maximum of the density on a bond between two like atoms of a non-metal or metalloid to those atoms.", "The values leave out spin–orbit coupling.", "The remaining notes are on the crystal's structure and ground state.", "In our tests on five chlorides and bromides, the gap in r²SCAN with a U was up to 1.5 eV too narrow. We have tested no fluoride, whose gap may be several eV too narrow.", "r²SCAN+U can choose the wrong magnetic order, or give one to a crystal that really has none."], "caution": "The crystal's structure or ground state is in some doubt; see the notes after the results.", "values": {"mean_charges_e": {"Cs": 0.91, "Sn": 1.61, "V": 2.14, "F": -0.78}, "mean_basin_volumes_Å3": {"Cs": 36.0, "Sn": 23.6, "V": 8.0, "F": 15.5}}, "structure": {"cell": {"a": 4.892, "b": 5.301, "c": 8.424, "alpha": 82.49, "beta": 87.37, "gamma": 88.03}, "sites": [["Cs", "1a", 0, 0, 0], ["Sn", "2i", 0.5155, 0.5119, 0.2755], ["V", "1b", 0, 0, 0.5], ["F", "2i", 0.1928, 0.8148, 0.3461], ["F", "2i", 0.248, 0.2987, 0.4384], ["F", "2i", 0.2469, 0.8745, 0.6668], ["F", "2i", 0.2641, 0.4253, 0.1068]], "relaxed_in": "r²SCAN+U (U = 1 eV on V)", "starting_structure": "a calculated one from the Alexandria database"}, "ground_state": {"method": "r²SCAN+U", "program": "our DFT code", "energy_above_hull_meV_per_atom": 55, "magnetic_order": "ferromagnetic", "kind_of_order_is_decided_in_this_method": false}, "notes_on_the_results": {"notes": ["The remaining notes are on the crystal's structure and ground state.", "Started from a learned potential's guess instead, DFT relaxes the crystal into another form, with space group P-1 and 18.67 Å³ per atom, which is 6 meV per atom lower, and which the energy above the hull doesn't count.", "The magnetic order is undecided, since the lowest states are too close to rank with confidence."]}, "run_times": {"this_property": ["Our DFT code, r²SCAN+U single point with Bader charges (12 atoms, 196 k-points, spin-polarised): 47 s on 16 vCPUs (Intel Xeon)."]}}